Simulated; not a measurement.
{"series": "Core levels of the products of the adsorption of oxidants on bare Pd(111)", "what_changes": "the oxidant", "about": "These values are gathered from the members' own records, and the series may have further members that aren't given here. A pair of members is compared in the methods that have both. The methods disagree on it if two put it in opposite orders, each by more than any stated margin, and it's otherwise too close to tell if one is within that margin. Signs are counted likewise. A percentage is null where the mean size is within the margin. Agreement between methods doesn't show that they're right.", "quantities": [{"quantity": "O 1s binding energy from the Fermi level, in eV", "methods_and_checks": ["Plane-wave PAW DFT in VASP 6.6.1, as the difference of total energies with and without a core hole, corrected on a surface for the hole's periodic images. Each functional takes the same structure, which r²SCAN+rVV10 in our DFT code relaxed, mostly from a learned potential's proposal. Each element's binding energies are tied to one measured line, so the functionals' agreement on their size shows little, and it's their changes between members that test them. The runs have a frozen core, and on our test molecules r²SCAN's 2p shifts of Al, Si, P and S were on average 6 to 7% larger than all-electron PySCF's, by up to 0.6 eV, and some metals' were off by as large a share or more. A small shift whose initial- and final-state parts nearly cancel can be off by a larger one. A member with unlike atoms of an element gives the sort that its note names. Unless the quantity names an element, that atom can be of another element from one member to the next, as the one that binds comes first. Outside metals each face has its own zero, its vacuum level, so a change of binding energy between faces includes that of their potentials, and spectra wouldn't show it as it stands. Members can differ in their site and coverage, and their own records have the known errors."], "members": [{"member": "H2O2", "note": "1s of O in OH, bonded to H, and to 2 Pd of the surface", "r²SCAN": 529.53, "RPBE": 529.63, "PBEsol": 529.77}, {"member": "O3", "note": "1s of O, bonded to 3 Pd of the surface", "r²SCAN": 529.41, "RPBE": 529.57, "PBEsol": 529.8}], "agreement": {"margin": 0.1, "all methods": {"on_each_member's_sign": {"agree": 2, "disagree": 0}, "on_each_pair's_order": {"agree": 0, "disagree": 0, "too_close_to_tell": 1}}, "RPBE against r²SCAN": {"on_each_member's_sign": {"agree": 2, "disagree": 0}, "on_each_pair's_order": {"agree": 0, "disagree": 0, "too_close_to_tell": 1}, "mean_difference": 0.13, "mean_absolute_difference_as_percent_of_the_mean_size": 0.0, "mean_absolute_difference_in_changes_between_members_as_percent_of_their_mean_size": 50.0}, "PBEsol against r²SCAN": {"on_each_member's_sign": {"agree": 2, "disagree": 0}, "on_each_pair's_order": {"agree": 0, "disagree": 0, "too_close_to_tell": 1}, "mean_difference": 0.315, "mean_absolute_difference_as_percent_of_the_mean_size": 0.1, "mean_absolute_difference_in_changes_between_members_as_percent_of_their_mean_size": 125.0}}}, {"quantity": "shift of the named atom's line from the free molecule's, in eV", "methods_and_checks": ["Plane-wave PAW DFT in VASP 6.6.1, as the difference of total energies with and without a core hole, corrected on a surface for the hole's periodic images. Each functional takes the same structure, which r²SCAN+rVV10 in our DFT code relaxed, mostly from a learned potential's proposal. Each element's binding energies are tied to one measured line, so the functionals' agreement on their size shows little, and it's their changes between members that test them. The runs have a frozen core, and on our test molecules r²SCAN's 2p shifts of Al, Si, P and S were on average 6 to 7% larger than all-electron PySCF's, by up to 0.6 eV, and some metals' were off by as large a share or more. A small shift whose initial- and final-state parts nearly cancel can be off by a larger one. A member with unlike atoms of an element gives the sort that its note names. Unless the quantity names an element, that atom can be of another element from one member to the next, as the one that binds comes first. Outside metals each face has its own zero, its vacuum level, so a change of binding energy between faces includes that of their potentials, and spectra wouldn't show it as it stands. Members can differ in their site and coverage, and their own records have the known errors."], "members": [{"member": "H2O2", "note": "1s of O in OH, bonded to H, and to 2 Pd of the surface; counted from free H2O2's O bonded to H and O", "r²SCAN": -6.06, "RPBE": -6.14, "PBEsol": -5.81}, {"member": "O3", "note": "1s of O, bonded to 3 Pd of the surface; counted from free O3's O bonded to O", "r²SCAN": -7.06, "RPBE": -6.93, "PBEsol": -6.57}], "agreement": {"margin": 0.1, "all methods": {"on_each_member's_sign": {"agree": 2, "disagree": 0}, "on_each_pair's_order": {"agree": 1, "disagree": 0}}, "RPBE against r²SCAN": {"on_each_member's_sign": {"agree": 2, "disagree": 0}, "on_each_pair's_order": {"agree": 1, "disagree": 0}, "mean_difference": 0.025, "mean_absolute_difference_as_percent_of_the_mean_size": 1.6, "mean_absolute_difference_in_changes_between_members_as_percent_of_their_mean_size": 21.0}, "PBEsol against r²SCAN": {"on_each_member's_sign": {"agree": 2, "disagree": 0}, "on_each_pair's_order": {"agree": 1, "disagree": 0}, "mean_difference": 0.37, "mean_absolute_difference_as_percent_of_the_mean_size": 5.6, "mean_absolute_difference_in_changes_between_members_as_percent_of_their_mean_size": 24.0}}}, {"quantity": "shift from the substrate's own line, of a surface atom that the species has changed, in eV", "methods_and_checks": ["Plane-wave PAW DFT in VASP 6.6.1, as the difference of total energies with and without a core hole, corrected on a surface for the hole's periodic images. Each functional takes the same structure, which r²SCAN+rVV10 in our DFT code relaxed, mostly from a learned potential's proposal. Each element's binding energies are tied to one measured line, so the functionals' agreement on their size shows little, and it's their changes between members that test them. The runs have a frozen core, and on our test molecules r²SCAN's 2p shifts of Al, Si, P and S were on average 6 to 7% larger than all-electron PySCF's, by up to 0.6 eV, and some metals' were off by as large a share or more. A small shift whose initial- and final-state parts nearly cancel can be off by a larger one. A member with unlike atoms of an element gives the sort that its note names. Unless the quantity names an element, that atom can be of another element from one member to the next, as the one that binds comes first. Outside metals each face has its own zero, its vacuum level, so a change of binding energy between faces includes that of their potentials, and spectra wouldn't show it as it stands. Members can differ in their site and coverage, and their own records have the known errors."], "members": [{"member": "H2O2", "note": "3d5/2 of surface Pd bonded to 9 Pd, and to O of the species", "r²SCAN": 0.22, "RPBE": 0.18, "PBEsol": 0.18}, {"member": "O3", "note": "3d5/2 of surface Pd bonded to 9 Pd, and to O of the species", "r²SCAN": 0.41, "RPBE": 0.36, "PBEsol": 0.34}], "agreement": {"margin": 0.1, "all methods": {"on_each_member's_sign": {"agree": 2, "disagree": 0}, "on_each_pair's_order": {"agree": 1, "disagree": 0}}, "RPBE against r²SCAN": {"on_each_member's_sign": {"agree": 2, "disagree": 0}, "on_each_pair's_order": {"agree": 1, "disagree": 0}, "mean_difference": -0.045, "mean_absolute_difference_as_percent_of_the_mean_size": 14.3, "mean_absolute_difference_in_changes_between_members_as_percent_of_their_mean_size": 5.3}, "PBEsol against r²SCAN": {"on_each_member's_sign": {"agree": 2, "disagree": 0}, "on_each_pair's_order": {"agree": 1, "disagree": 0}, "mean_difference": -0.055, "mean_absolute_difference_as_percent_of_the_mean_size": 17.5, "mean_absolute_difference_in_changes_between_members_as_percent_of_their_mean_size": 15.8}}}]}